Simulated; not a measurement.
{"formula": "C12H18O4", "space_group": "Cc", "property": "orbital make-up of the electronic states", "method": {"name": "r²SCAN+rVV10, with Löwdin's projections of the states", "program": "our DFT code", "known_error": "In our tests on 61 crystals, our DFT code and VASP agreed within 0.05 eV on a centre and 1 point on a share nine times in ten, but another choice of orbitals often changes a share by 10 to 60% of itself, and typically moves a centre by 0.1 eV, or by 0.3 for an early metal's d and 0.7 for a metal's p."}, "notes": ["Our DFT code projects the states on free atoms' orbitals, made orthogonal by Löwdin's method, and our own script averages over energy, so counts and shares are approximate.", "A shell's centre is the mean energy of the middle 80% of its filled states, over all its element's atoms, and its marks are the means around their 10% and 90% points. Its count includes its share of the bonds, so a formally empty shell has one too.", "What a shell has below the lowest energy that is counted, as in the 2s bands of N, O and F, is left out, so its count can be short.", "Energies are from the valence-band top, and states are counted down to −12 eV. A shell may have gaps between its marks, so its centre is a mean and needn't be a level. Weight in a distant band can pull a mark far out, and the centre too.", "The shares of the highest filled and the lowest empty state are means over any states that are degenerate with them. Those within 0.3 eV can differ, since a flatter band nearby can outweigh that state.", "The rest of the states lies in shells that aren't named, such as most elements' outer s, or in no orbital, as between the atoms.", "The remaining notes are on the crystal's structure and ground state.", "In a crystal of molecules, the gap in r²SCAN+rVV10 was typically 35 to 45% narrower than by G₀W₀ in our tests."], "structure": {"cell": {"a": 7.799, "b": 20.604, "c": 7.653, "beta": 115.8}, "sites": [["C", "4a", 0, 0.0372, 0], ["C", "4a", 0.0296, 0.3682, 0.8604], ["C", "4a", 0.0596, 0.1076, 0.0193], ["C", "4a", 0.1936, 0.3641, 0.8033], ["C", "4a", 0.193, 0.1834, 0.2536], ["C", "4a", 0.2466, 0.2021, 0.4621], ["C", "4a", 0.2931, 0.1514, 0.6176], ["C", "4a", 0.3493, 0.1605, 0.1968], ["C", "4a", 0.3544, 0.0898, 0.6384], ["C", "4a", 0.4127, 0.0476, 0.5218], ["C", "4a", 0.4356, 0.3523, 0.342], ["C", "4a", 0.4948, 0.0643, 0.4069], ["H", "4a", 0.0057, 0.0154, 0.8729], ["H", "4a", 0.0367, 0.4742, 0.8367], ["H", "4a", 0.0683, 0.3373, 0.9889], ["H", "4a", 0.0948, 0.0107, 0.1292], ["H", "4a", 0.1305, 0.2278, 0.1704], ["H", "4a", 0.1348, 0.263, 0.5818], ["H", "4a", 0.1537, 0.3873, 0.6615], ["H", "4a", 0.2701, 0.1702, 0.7385], ["H", "4a", 0.3201, 0.3892, 0.9083], ["H", "4a", 0.2891, 0.351, 0.3252], ["H", "4a", 0.3737, 0.2892, 0.8561], ["H", "4a", 0.3689, 0.2353, 0.5057], ["H", "4a", 0.3896, 0.2013, 0.1306], ["H", "4a", 0.3626, 0.0668, 0.77], ["H", "4a", 0.3541, 0.466, 0.4839], ["H", "4a", 0.3953, -0.004, 0.5402], ["H", "4a", 0.4376, 0.3741, 0.2131], ["H", "4a", 0.4904, 0.3029, 0.354], ["O", "4a", 0.0566, 0.1327, 0.1907], ["O", "4a", 0.0893, 0.2399, 0.4553], ["O", "4a", 0.2344, 0.2972, 0.7934], ["O", "4a", 0.2553, 0.1123, 0.0512]], "relaxed_in": "r²SCAN+rVV10", "starting_structure": "a measured one from the Crystallography Open Database"}, "values": {"filled_shells": {"C 2p": {"electrons_per_atom": 2.8, "centre_eV": -4.86, "lower_mark_eV": -8.9, "upper_mark_eV": -1.3}, "H 1s": {"electrons_per_atom": 0.7, "centre_eV": -5.15, "lower_mark_eV": -9.5, "upper_mark_eV": -2.1}, "O 2p": {"electrons_per_atom": 4.6, "centre_eV": -3.86, "lower_mark_eV": -8.7, "upper_mark_eV": -0.8}}, "shares_within_0.3_eV_of_the_valence_band_top_percent": {"C 2p": 89, "O 2p": 5, "H 1s": 5, "the rest": 1}, "shares_within_0.3_eV_of_the_conduction_band_bottom_percent": {"C 2p": 88, "H 1s": 5, "O 2p": 1, "the rest": 7}, "shares_of_the_highest_filled_state_percent": {"C 2p": 90, "O 2p": 5, "H 1s": 4, "the rest": 1}, "shares_of_the_lowest_empty_state_percent": {"C 2p": 88, "H 1s": 5, "O 2p": 1, "the rest": 7}}, "ground_state": {"method": "r²SCAN+rVV10", "program": "our DFT code", "energy_above_hull_meV_per_atom": 204, "magnetic_order": "none"}, "notes_on_the_results": {"notes": ["The remaining notes are on the crystal's structure and ground state.", "Its volume ends 7% smaller than in the measured structure from which it began. The calculation leaves out thermal and zero-point expansion."]}, "run_times": {"this_property": ["Our DFT code, r²SCAN+rVV10 single point with density of states (68 atoms, 4×4×4 k-mesh, 648-point k-mesh for the density of states): 4.9 min on 16 vCPUs (Intel Xeon)."]}}